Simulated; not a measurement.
{"formula": "NaCuTiSeS2", "space_group": "Cmcm", "property": "optical response and colour of a metal", "method": {"name": "r²SCAN", "program": "dft", "known_error": "In our tests on 21 metals, its reflectance near 633 nm missed the measured one by 4 percentage points in the median, but by 19 to 28 in copper, TiN and AuAl₂, and in an earlier test by 38 in VN."}, "notes": ["The spectrum is that of independent particles, without local fields or spin–orbit coupling. The free electrons' damping isn't calculated, but taken as 0.1 eV. The transitions between bands are smeared by 0.1 eV, and their lifetimes, which would smooth peaks and dips, are left out.", "A reflectance is a flat surface's at normal incidence, and the colour is that of its mirror reflection in daylight. They and ε are means over polarisations. The film is free-standing and has that mean ε, and the sunlight is AM1.5G. The sphere is far smaller than the wavelength, and a value for a range is a mean over photon energy. The dip is the lowest clear local minimum from 390 to 750 nm, and its place is only rough.", "The remaining notes are on the crystal's structure and ground state.", "r²SCAN puts Cu's and Ag's filled d levels too high, so such a compound's gap is typically 0.6 to 1.1 eV too narrow, and can close."], "caution": "Some of these results are doubtful; see the notes after them.", "values": {"unscreened_plasma_energy_of_free_electrons_eV": null, "polarisation_of_plasmon_and_onset": "none, as they are those of the mean ε", "lowest_plasmon_eV": null, "interband_onset_eV": null, "reflectance_percent": {"450 nm": 21, "550 nm": 39, "633 nm": 42, "650 nm": 41}, "permittivity_at_633_nm": {"ε1": 2.2, "ε2": 14}, "dip_in_reflectance": {"wavelength_nm": 440, "reflectance_percent": 20}, "interband_ε2": {"0.5 eV": 5.1, "0.75 eV": 5.6, "1 eV": 6.1, "1.25 eV": 9.9, "1.5 eV": 12, "2 eV": 13, "3 eV": 4.0, "5 eV": 3.5}, "colour_CIELAB": {"L*": 68, "a*": -1, "b*": 23, "C*": 23}, "sunlight_absorbed_by_an_opaque_piece_percent": 65, "daylight_through_a_10_nm_film_percent": 50, "width_of_hyperbolic_range_eV": 0.0, "absorption_of_a_small_sphere_in_water_um2_per_um3": {"400 to 700 nm": 18, "700 to 1350 nm": 4.0}, "mean_interband_ε2_from_800_to_2500_nm": 7.7}, "structure": {"cell": {"a": 3.573, "b": 13.261, "c": 9.717}, "sites": [["Na", "4c", 0, 0.233, 0.25], ["Cu", "4c", 0, 0.5322, 0.25], ["Ti", "4a", 0, 0, 0], ["Se", "4c", 0, 0.9135, 0.25], ["S", "8f", 0, 0.3786, 0.5559]], "relaxed_in": "r²SCAN", "starting_structure": "a calculated one from the Open Quantum Materials Database"}, "ground_state": {"method": "r²SCAN", "program": "dft", "energy_above_hull_meV_per_atom": 33, "magnetic_order": "none"}, "notes_on_the_results": {"notes": ["In this method it is a semimetal, whose few free carriers depend on how the Fermi level is smeared. Their plasma energy comes out about 0.8 eV (1.2 along a, 0.2 along b and 0.6 along c), which is too rough to count as a value, and the plasmon gets none either.", "Up to 8 eV, the mean ε₂ of the transitions between bands has local peaks of 15 at 1.9 eV, 5.2 at 3.3 eV, 6.9 at 4.5 eV and 7.3 at 5.6 eV. It is already over 1 at 0.3 eV, the lowest energy that is looked at, so no onset is given.", "At 633 nm, by axis, ε is 4.1 + 13i along a, 6.8 + 3.9i along b and −4.3 + 24i along c. Depending on the polarisation, it reflects 43% along a, 24% along b and 60% along c, a contrast of 36 points.", "Between 0.5 and 5 eV, a small sphere of it in water absorbs with its most prominent peak at 4.68 eV, where its cross-section for each volume is 46 μm² per μm³ and ε is 0.59 + 3.6i for the polarisation that absorbs most. The sphere's plasmon needs ε₁ near −3.5 and a small ε₂.", "From 1.92 eV to 2.65 eV, ε₁ is negative for one polarisation and positive for another, and that is the widest of several such stretches. But to count as hyperbolic it has to be larger in size than ε₂ in both, and no such range is 0.05 eV wide. Within that stretch it comes nearest at 2.20 eV, where ε is −0.24 + 8.5i along a, 6.6 + 3.8i along b and −5.9 + 10i along c."]}, "run_times": {"this_property": ["r²SCAN single point with independent-particle optics (12 atoms, 288 k-points, 144-point k-mesh for the optics, 146 bands, k·p interpolation between the k-points): 2.5 min on 4 vCPUs (Intel Xeon)."]}}